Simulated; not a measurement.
{"step": "RuH2(PF3)4* + H* → RuH(PF3)4* + H2*", "face": "CsCl-type RuSi(110)", "about": "Part of a network of reactions for the thermal atomic layer deposition of RuSi on itself. The slab was cut from the crystal at rev-vdW-DF2's lattice (a = 2.931 Å), and is 6.3 Å thick, with its lowest 50% of atoms held and Ru and Si outermost. In rev-vdW-DF2 it had the lowest surface energy of 8 endings of 5 low-index faces that aren't polar, each in its smallest cell, at chemical potentials midway between those of the film's equilibria with its two neighbouring solids. In rev-vdW-DF2's tests of this slab with Cl, CO and an adatom, a finer k-mesh than the energies' moved an energy of adsorption by up to 0.03 eV (1.5%), a wider cell (where the site was the same) by 0.02 eV (1.1%), and more held layers by 0.04 eV (2.2%), where the percentages are of those energies' mean size. The film is taken to be this form of the crystal, though it may grow in another, or be amorphous.", "method": "Plane-wave PAW DFT in our DFT code. rev-vdW-DF2 made the structures and vibrations, from starts that learned potentials proposed, and r²SCAN+rVV10, optB88-vdW and RPBE are single points on those structures. optB88-vdW is close kin to rev-vdW-DF2, so their agreement shows little, and RPBE has no dispersion, so it binds large fragments too weakly. A star marks what is adsorbed. Each fragment is alone in its cell on a clean face, where a film that grows is crowded and rough. Energies are electronic, with no zero-point energy unless they say so. The slab is Ru56Si56, with its lowest 56 atoms held, in a cell of 1.70 nm² by 25 Å, with a dipole correction. Its k-mesh is 2×2 shifted for structures and 3×3 for energies, which are extrapolated from a Gaussian smearing of 0.2 eV. Each energy had a search for lower electronic states. rev-vdW-DF2's also tested for a magnet, and the other methods have spin only where it found one. Wavenumbers are with the slab held still, so by the reduced mass the stretch of a bond to one of its atoms is too low, by up to about half where that atom is much the lighter. Reactants and products are each at their lowest found, and apart, from runs that aren't among those timed here. For a metal complex that any cycle doses, a whole silane, H2, O2, O3 and N2O, that is only among the forms in which it lands from the gas. Atoms count as bonded within 1.22 times the sum of their covalent radii plus 0.1 Å, and hollows of different stacking aren't told apart.", "search": "The learned potential PET-MAD began 36 scans and 80 guesses with the bonds half made, and refined the lowest. Another learned potential climbed from 32 copies of the lowest tops. DFT tried 1 of the lowest paths, and a lower one may exist. Moves between sites and conformers are taken to be faster than the step. One calculator jumped between all these structures, which is the likely cause of any warning on its trajectory's energy.", "known_errors": ["Against 15 barriers of small molecules on Ru, Rh, Ir and NiAl, derived from measurements (three are those of functionals that match molecular beams, one of them RPBE), the mean absolute error was 0.41 eV (46% of the mean size) in rev-vdW-DF2, 0.50 (55%) in r²SCAN+rVV10, 0.35 (39%) in optB88-vdW and 0.16 (18%) in RPBE. On average rev-vdW-DF2 put the 7 from the gas 0.56 eV (77%) too low, the 5 splittings on the surface 0.29 eV (31%) too low and the 3 recombinations 0.28 eV (22%) too high. In rev-vdW-DF2, 29 differences between them of over 0.2 eV (0.87 on average) were 58% off, and 86% had the right sign. So rev-vdW-DF2 missed our pass mark (0.2 eV and 25%, with differences under 50% off and 85% right in sign). RPBE met it. Trends between faces are barely tested. No measured case had a halogen, a precursor or a large ligand, or was on Mo or a silicide.", "In all 26 whole reactions that were checked against tabulated enthalpies (of metal halides, carbonyls and RuO₄), all four methods put the way from the gaseous precursor to the film too far uphill, by a mean 1.6 to 1.9 eV a molecule (47% to 57% of the mean size). Their spread doesn't show this error, and how it's shared among the steps is unknown.", "A random 162 steps were searched again on PET-MAD alone, about three times as hard and from another seed. In rev-vdW-DF2 its top was over 0.1 eV lower (about 14% of a typical barrier) in 24, and that much higher in 11. Only 10 of the lower ones were converged saddles that lead to the products, and those were at most 0.5 eV lower.", "As a test of the program alone, VASP made r²SCAN+rVV10 single points on the same structures for 1099 steps of smaller fragments without spin. Its barriers differed from our DFT code's by a mean 0.004 eV (0.6% of their mean size), and by at most 0.03."], "outcome": "On the lowest proposed path DFT couldn't converge this step's saddle, so the barrier is only an estimate, which may be too high or too low. The top is no stationary point: DFT relaxed it with its reacting coordinates held where PET-MAD's path was highest, and with springs on any other bond within the adsorbate that was about to part. ", "reaction_energy_eV": {"rev-vdW-DF2": -0.06, "r²SCAN+rVV10": -0.1, "optB88-vdW": -0.03, "RPBE": -0.01, "range": "0.09 eV, of values near zero (0.07 eV without RPBE)", "signs": "too near zero to tell"}, "in_rev-vdW-DF2": {"apart": {"RuH2(PF3)4*": "H to 1 Ru (×2)", "H*": "H to 1 Ru", "RuH(PF3)4*": "H to 1 Ru", "H2*": "H to 1 Ru (×2)"}, "at_the_top": {"bonds_to_the_slab_Å": {"Ru1–Ru(s)": [3.13], "H18–Ru(s)": [1.63], "H19–Ru(s)": [1.84], "H20–Ru(s)": [1.64]}, "own_bonds_Å": {"Ru1–P3": 2.3, "F2–P3": 1.57, "P3–F4": 1.59, "P3–F5": 1.57, "Ru1–P7": 2.22, "F6–P7": 1.57, "P7–F8": 1.57, "P7–F9": 1.57, "Ru1–P11": 2.3, "F10–P11": 1.57, "P11–F12": 1.57, "P11–F13": 1.58, "Ru1–P15": 2.26, "F14–P15": 1.57, "P15–F16": 1.57, "P15–F17": 1.57, "Ru1–H19": 1.81}, "bader_charge_e": -0.29, "bader_charges_e": {"Ru1": 0.16, "F2": -0.81, "P3": 2.36, "F4": -0.79, "F5": -0.81, "F6": -0.79, "P7": 2.45, "F8": -0.78, "F9": -0.79, "F10": -0.8, "P11": 2.4, "F12": -0.8, "F13": -0.79, "F14": -0.8, "P15": 2.4, "F16": -0.78, "F17": -0.79}, "work_function_eV": {"clean": 5.13, "with_it": 4.82}, "d_band_centre_of_the_bonded_atoms_when_clean_eV": -1.32, "largest_move_of_a_slab_atom_Å": 0.21, "wavenumbers_cm-1": "182i 19 20 26 41 50 52 63 68 75 81 88 97 108 111 117 168 177 182 188 195 196 202 211 220 257 263 288 299 319 332 342 356 359 367 373 381 396 467 476 481 504 509 564 786 795 804 807 821 833 834 852 857 861 871 874 973 1264 1854 1879", "structure_Å": "Ru1 0.00 0.00 2.81; F2 -0.55 3.40 2.79; P3 -1.14 1.98 3.11; F4 -1.30 2.21 4.67; F5 -2.66 2.20 2.78; F6 1.71 2.38 4.31; P7 1.38 0.84 4.34; F8 1.01 0.72 5.86; F9 2.85 0.29 4.41; F10 0.53 -3.40 2.86; P11 1.08 -1.98 3.25; F12 2.61 -2.19 3.00; F13 1.10 -2.23 4.81; F14 -3.26 -0.56 3.36; P15 -1.80 -0.94 3.81; F16 -1.98 -0.64 5.35; F17 -1.96 -2.50 3.88; H18 -1.17 -1.92 1.42; H19 1.32 0.65 1.77; H20 -3.42 -2.94 1.53; Ru(s) -0.96 -1.08 0.04; Ru(s) 1.39 0.60 -0.06; Ru(s) -3.39 -2.80 -0.11"}}, "notes": ["RuH2(PF3)4* is taken as it lands from the gas, with no full bond from its Ru to the slab. A form with one may be much lower, and may be the one in which it lands on another face.", "Whatever has over nine atoms other than H is in a wider cell than the rest. Each energy is taken against its own cell's clean slab."], "run_times": ["a search for a fragment's poses with the learned potential PET-MAD (131 atoms): 1,279 s on 16 vCPUs (Intel Xeon).", "a search for a step's saddles with the learned potential PET-MAD (132 atoms): 4,268 s on 16 vCPUs (AMD EPYC).", "rev-vdW-DF2 search for a saddle and its ends in our DFT code, with the learned potential PET-MAD choosing the steps (132 atoms): 8,204 s on 16 vCPUs (Intel Xeon).", "rev-vdW-DF2 relaxation of a slab in our DFT code (112 atoms): 51 s on 16 vCPUs (AMD EPYC).", "rev-vdW-DF2 single point on a slab in our DFT code, with a search for lower electronic states, 3 runs (112 to 132 atoms): 32 to 483 s each on 16 vCPUs (AMD EPYC).", "r²SCAN+rVV10 single point on a slab in our DFT code, with a search for lower electronic states, 2 runs (112 to 132 atoms): 232 to 471 s each on 16 vCPUs (AMD EPYC, Intel Xeon).", "optB88-vdW single point on a slab in our DFT code, with a search for lower electronic states, 2 runs (112 to 132 atoms): 64 to 82 s each on 16 vCPUs (AMD EPYC).", "RPBE single point on a slab in our DFT code, with a search for lower electronic states, 2 runs (112 to 132 atoms): 51 to 60 s each on 16 vCPUs (AMD EPYC).", "searches for saddles and their ends with a learned potential, and not DFT (132 atoms): 29 s on one shared H100.", "rev-vdW-DF2 force constants of an adsorbate by finite differences in our DFT code, 4 runs (132 atoms): 802 to 2,311 s each on 16 vCPUs (AMD EPYC, Intel Xeon)."]}